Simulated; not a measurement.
{"formula": "NbTe2", "space_group": "P6_3/mmc", "property": "plasma frequency and Fermi velocity", "method": {"name": "r²SCAN+rVV10", "program": "The DFT code and BoltzTraP2 26.3.1", "known_error": "In our tests on 28 metals, its plasma frequencies missed the measured ones by 13% in the median and were mostly too high, most of all in the magnets Fe and FeSn, at 1.7 and 2.6 times the measured."}, "notes": ["BoltzTraP2 interpolated the bands from 247 irreducible k-points. The sums over the Fermi surface are at 300 K, without spin–orbit coupling. The plasma frequency is Drude's, unscreened. All electrons are taken to have one mean free path λ, which isn't calculated. Correlations that make electrons heavier are left out.", "These are the figures of the magnetic order that is given, and can change much with that order.", "The remaining notes are on the crystal's structure and ground state.", "r²SCAN+rVV10 can give a metal moments that are too large, or that the real one lacks, and can choose the wrong order."], "caution": "The crystal's structure or ground state is in some doubt; see the notes after the results.", "values": {"plasma_frequency_eV": 2.56, "rms_fermi_velocity_1e5_m_per_s": 3.26, "resistivity_times_mean_free_path_1e-16_ohm_m2": 26.1, "lowest_plasma_frequency_eV": 1.04, "highest_plasma_frequency_eV": 3.04, "resistivity_times_mean_free_path_along_best_axis_1e-16_ohm_m2": 18.6, "resistivity_times_mean_free_path_along_worst_axis_1e-16_ohm_m2": 134}, "structure": {"cell": {"a": 3.701, "c": 27.557}, "sites": [["Nb", "2a", 0, 0, 0], ["Nb", "2b", 0, 0, 0.25], ["Te", "4f", "1/3", "2/3", 0.0657], ["Te", "4f", "1/3", "2/3", 0.6841]], "relaxed_in": "r²SCAN+rVV10", "starting_structure": "a guess, made by putting other elements into another crystal's structure, and relaxing or resizing it with learned potentials"}, "ground_state": {"method": "r²SCAN+rVV10", "program": "dft", "energy_above_hull_meV_per_atom": 16, "magnetic_order": "antiferromagnetic", "kind_of_order_is_decided_in_this_method": false}, "notes_on_the_results": {"notes": ["The plasma frequency is 3.04 eV in the ab plane and 1.04 along c, with a root mean square of 2.56. On their own k-mesh, these sums have 0.64 states per eV and atom at the Fermi level.", "The resistivity times λ is 18.6 × 10⁻¹⁶ Ω m² in the ab plane and 134 along c, with a harmonic mean of 26.1.", "The remaining notes are on the crystal's structure and ground state.", "The crystal lies 16 meV per atom above another structure of this formula, a measured one (COD 2310357) in space group C2/m.", "The magnetic order is undecided, since the lowest states are too close to rank with confidence.", "A further run with spin–orbit coupling ended with markedly other moments than the ground state's, which may or may not be the coupling's doing."]}, "run_times": {"this_property": ["r²SCAN+rVV10 single point with band energies, 5 runs (12 atoms, 338 k-points, spin-polarised): from 57 s (bands at 92 k-points) to 2.2 min (bands at 320 k-points) on 16 vCPUs (AMD EPYC), summing to 8.3 min.", "BoltzTraP2, band interpolation and Boltzmann transport, 3 runs (12 atoms, 18 bands): from 3 s (42 irreducible k-points) to 5 s (247 irreducible k-points) on 4 vCPUs (AMD EPYC), summing to 13 s.", "Together these used 2.2 vCPU-hours."]}}